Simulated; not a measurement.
{"formula": "CaAu11Al", "space_group": "C2/m", "property": "orbital make-up of the electronic states", "method": {"name": "r²SCAN, with Löwdin's projections of the states", "program": "our DFT code", "known_error": "In our tests on 61 crystals, our DFT code and VASP agreed within 0.05 eV on a centre and 1 point on a share nine times in ten, but another choice of orbitals often changes a share by 10 to 60% of itself, and typically moves a centre by 0.1 eV, or by 0.3 for an early metal's d and 0.7 for a metal's p."}, "notes": ["Our DFT code projects the states on free atoms' orbitals, made orthogonal by Löwdin's method, and our own script averages over energy, so counts and shares are approximate.", "A shell's centre is the mean energy of the middle 80% of its filled states, over all its element's atoms, and its marks are the means around their 10% and 90% points. Its count includes its share of the bonds, so a formally empty shell has one too.", "Energies are from the Fermi level, and states are counted down to −12 eV, or −17 for Al 3p. A shell may have gaps between its marks, so its centre is a mean and needn't be a level. Weight in a distant band can pull a mark far out, and the centre too.", "Densities of states are of both spins, and are converged to about 5%, except beside narrow peaks and in dips. Those at the Fermi level are averaged over about 0.1 eV, so beside a steep edge they take in its tail.", "The empty d shell of Ca is projected on for the shares, and not for the counts.", "The d shell of Ca is wide enough to take in part of the neighbours' states, so its weight at the Fermi level can be too high.", "These states are calculated without spin–orbit coupling, which would split Au 5d."], "caution": "Some of these results are doubtful; see the notes after them.", "values": {"filled_shells": {"Au 5d": {"electrons_per_atom": 9.8, "centre_eV": -4.52, "lower_mark_eV": -6.5, "upper_mark_eV": -2.6}, "Al 3p": {"electrons_per_atom": 2.6, "centre_eV": -4.55, "lower_mark_eV": -7.7, "upper_mark_eV": -0.7}}, "states_at_the_fermi_level_per_eV_per_atom": 0.27, "mean_states_per_eV_per_atom_in_ranges_from_the_fermi_level": {"−1.5 to 0 eV": 0.29, "−0.3 to 0 eV": 0.27, "0 to 0.3 eV": 0.27, "0 to 1.5 eV": 0.3}, "shares_at_the_fermi_level_percent": {"Au 5d": 25, "Al 3p": 12, "Ca 3d": 7, "the rest": 55}, "states_at_the_fermi_level_per_eV_per_atom_of_its_element": {"Ca 3d": 0.24, "Au 5d": 0.081, "Al 3p": 0.44}}, "structure": {"cell": {"a": 5.524, "b": 13.277, "c": 7.076, "beta": 110.07}, "sites": [["Ca", "2a", 0, 0, 0], ["Au", "2c", 0, 0, 0.5], ["Au", "4e", 0.25, 0.25, 0], ["Au", "8j", 0.0842, 0.3949, 0.22], ["Au", "8j", 0.1685, 0.1699, 0.3496], ["Al", "2d", 0, 0.5, 0.5]], "relaxed_in": "r²SCAN", "starting_structure": "a calculated one from the Alexandria database"}, "ground_state": {"method": "r²SCAN", "program": "our DFT code", "energy_above_hull_meV_per_atom": 15, "magnetic_order": "none"}, "notes_on_the_results": {"notes": ["Within 1.5 eV of the Fermi level the density of states, per eV and atom and averaged over about 0.1 eV, is highest (0.34) at −1.45 eV. Within 1.5 eV of the Fermi level it is lowest (0.24) at −0.60 eV.", "The rest of the states lies in shells that aren't named, such as most elements' outer s, or in no orbital, as between the atoms. At the Fermi level it is so large that the named shells are a poor description. Most metals' empty p shells aren't projected on, so their neighbours' counts and shares take in part of that weight."]}, "run_times": {"this_property": ["Our DFT code, r²SCAN single point with density of states, 2 runs (13 atoms, 384 k-points, 1,960-point k-mesh for the density of states): 96 s to 2.5 min each on 16 vCPUs (Intel Xeon).", "Of these, the runs added for the analysis of the shells (methods run: r²SCAN) used 40 vCPU-minutes.", "Of these, the runs added for the analysis of the Fermi level (methods run: r²SCAN) used 26 vCPU-minutes.", "A calculation may also rest on runs that weren't added for it."]}}